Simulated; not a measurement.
{"formula": "RbAuS", "space_group": "Cmcm", "property": "Mössbauer parameters", "of": {"nucleus": "197Au"}, "method": {"name": "r²SCAN+rVV10", "program": "dft", "known_error": "Those of linear gold(I) were 11 to 38% too small, and those of square-planar gold(III) up to 1.9 mm/s off, most of all where the measured one is near zero."}, "notes": ["Spin–orbit coupling is left out, which can move the gradients at and beside Au. In our tests it moved some heavy elements' by next to nothing, and Bi's in Bi₂Se₃ by over half.", "The line was fitted to shifts from −1.47 to +2.45 mm/s, so one outside that range may be further off.", "The remaining notes are on the crystal's structure and ground state.", "The gap in r²SCAN+rVV10 is typically 20 to 30% too narrow, by our tests.", "With spin–orbit coupling a gap in r²SCAN+rVV10 is usually too narrow, so it needn't be nearer the real one than the gap without."], "caution": "The crystal's structure or ground state is in some doubt; see the notes after the results.", "values": {"sites": {"Au": {"isomer_shift_mm_per_s": null, "quadrupole_splitting_mm_per_s": -5.83, "Vzz_1e21_V_per_m2": -54.9, "asymmetry": 0.07, "Vzz_axis": "towards a neighbouring S"}}}, "structure": {"cell": {"a": 6.546, "b": 8.118, "c": 6.503}, "sites": [["Rb", "4c", 0, 0.3756, 0.25], ["Au", "4a", 0, 0, 0], ["S", "4c", 0, 0.7962, 0.25]], "relaxed_in": "r²SCAN+rVV10", "starting_structure": "a calculated one from the Alexandria database"}, "ground_state": {"method": "r²SCAN+rVV10", "program": "dft", "energy_above_hull_meV_per_atom": 0, "magnetic_order": "none"}, "notes_on_the_results": {"notes": ["The parameters are for atoms at rest. Velocities are for the γ ray of 77.3 keV. The splitting has the sign of eQVzz, for the ground level's tabulated quadrupole moment Q of +547 mb (Stone, IAEA, INDC(NDS)-0833, 2021).", "At Au the isomer shift comes out as +3.25 mm/s.", "By Löwdin's projections in the DFT code, Au's d orbitals hold 9.70 electrons, and dxy + dx²−y² − (dxz + dyz)/2 − dz² is +0.26, with z along the axis of Vzz. These counts move charge from anions to cations, so they compare only between sites with like neighbours, and to about 0.03 electron. A positive imbalance makes Vzz more positive, but uneven p orbitals, which aren't counted, often outweigh it.", "The isomer shift is against a source in Pt, from the density at the nucleus by a straight line that is fitted to the measured shifts of 12 sites. It misses those by nearly a fifth of their range, so the shift isn't given as a value.", "The remaining notes are on the crystal's structure and ground state.", "The crystal's relaxation moved far from the starting structure.", "Learned potentials relaxed some other structures of this formula and put them higher, and DFT didn't calculate them, so one may still be lower."]}, "run_times": {"this_property": ["r²SCAN+rVV10 single point with electric field gradients (6 atoms, 216 k-points): 26 s on 4 vCPUs (Intel Xeon).", "r²SCAN+rVV10 single point (6 atoms, 216 k-points): 19 s on 4 vCPUs (Intel Xeon).", "Together these used 3.0 vCPU-minutes."]}}